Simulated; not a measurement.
{"material": "amorphous Mg₁O₀.₆₁N₀.₂₆ on monolayer WSe₂", "family": "amorphous insulators on monolayer channels", "design": {"channel": "WSe2", "host": "Mg", "guest": null, "share": 0.3, "nitrogen": 0.3}, "what": "one periodic stack of amorphous Mg₁O₀.₆₁N₀.₂₆ and monolayer WSe₂, with two interfaces", "formula": "Mg88W12H8N24O56Se24", "method": "A stack is periodic, with one perfect trigonal prismatic sheet of 12 formula units between the two faces of a film of the insulator. The film was melted and quenched alone by the learned potential PET-MAD, with every mass set to 25 u, and four hydrogens on each face, which extra anions balance (two H₂O in an oxide). Restraints kept it within 21 Å, the anions apart, and each hydrogen on an anion near its face. That potential, with D3's dispersion, laid the sheet on the film and set the stack's height. Then r²SCAN+rVV10 relaxed its atoms for up to about eight steps at Γ, and r²SCAN at one other k-point lined up the sheet and the film's middle by the potentials at their atoms. The insulator's edges are medians over 6 cells of the glass alone, which PET-MAD quenched and r²SCAN relaxed. They are from PBE0 with 1/ε∞ of exact exchange, in one snapshot of PET-MAD's zero-point and 300 K vibrations. The sheet is cut from the 2H crystal, as r²SCAN+rVV10 relaxes that. Its edges are the free sheet's in HSE06, each moved as spin–orbit coupling moves r²SCAN's. The code is our DFT code, but for the crystal, the spin–orbit shifts and the glass's ε∞, which are VASP's.", "check_against_measurements": {"summary": "This method failed its check, against 20 barriers for holes by photoemission on MoS₂ and WS₂ of one or more layers. A change of insulator was 1.31 eV off (root mean square), where 0.5 was allowed and predicting no change gives 1.28. The values were 1.0 eV off, and the worst, one each of TiO₂ and ZnO, 2.5 eV. Three changes of channel on silica were 0.95 eV off, against 0.57. Six conduction edges by internal photoemission were from 0.4 eV too low to 1.4 eV too high. These figures are from before hydrogen was tethered to the anions in the melt. The channel's gap, which the barrier for electrons subtracts, is unchecked, as are the density, the permittivity and the bonds.", "properties": {}}, "caveats": ["The barriers rest on the dipoles of the film's faces, which the potential and the assumed amount of hydrogen set, and the standard errors leave that out. The potential feels no long-range field, and nothing keeps a film unpolarised. So a stack's barriers are for the film's middle, between faces whose own can differ by 2 eV. An insulator that is grown on a sheet may meet it quite differently, and its screening of the sheet's gap isn't included.", "A stack has a gap if r²SCAN gives it over 0.3 eV at its one k-point. The others are averaged in, and the mean is unsound if they are the majority.", "By our own rule, a cell is partly crystallised if its cations' strongest Bragg peak is over half a perfect crystal's. Glassy ones have 0.15 to 0.4 of it, and some lie between.", "The hybrid's gaps of these glasses can miss those of real films by about 2 eV either way. Silica's is 9.9 eV against a measured 8.9 (Afanas'ev and Stesmans, 2000).", "The quick quench leaves defects in some films, such as molecules of water, or silicon with under four anions."], "this_stack": {"electron_barrier_ev": 1.731, "hole_barrier_ev": -0.24, "r2scan_gap_at_one_k_point_ev": 0.184}, "mean_of_all_stacks": {"electron_barrier_ev": 1.495, "hole_barrier_ev": -0.004, "percent_with_a_gap": 75.0}, "partly_crystallised": false, "strongest_bragg_peak_of_the_cations": 0.197, "closest_pair_across_without_hydrogen": {"atoms": "Se–Mg", "angstrom": 2.77}, "hydrogens_on_no_anion": 0, "oxygens_with_two_or_more_hydrogens": 0, "quench_ps": 15.3, "structure_from_learned_potential": {"lattice_angstrom": [[11.424, 0.0, 0.0], [-5.712, 9.894, 0.0], [0.0, 0.0, 27.432]], "sites_fractional": [["W", 0.1647, 0.6144, 0.0554], ["Se", 0.8299, 0.2805, 0.9945], ["Se", 0.8302, 0.2826, 0.1168], ["W", 0.3302, 0.9497, 0.0557], ["Se", 0.9974, 0.6162, 0.9963], ["Se", 0.9976, 0.6137, 0.1161], ["W", 0.1632, 0.1165, 0.0564], ["Se", 0.8318, 0.7831, 0.9981], ["Se", 0.83, 0.7819, 0.1174], ["W", 0.33, 0.4483, 0.056], ["Se", 0.9959, 0.1144, 0.9957], ["Se", 0.997, 0.1172, 0.1172], ["W", 0.4972, 0.7824, 0.0561], ["Se", 0.1638, 0.447, 0.9951], ["Se", 0.1632, 0.4489, 0.1167], ["W", 0.4957, 0.2821, 0.0554], ["Se", 0.1631, 0.95, 0.9957], ["Se", 0.1639, 0.9495, 0.1169], ["W", 0.6632, 0.6153, 0.0561], ["Se", 0.3289, 0.2818, 0.995], ["Se", 0.3298, 0.2827, 0.1169], ["W", 0.8302, 0.9504, 0.0572], ["Se", 0.4975, 0.616, 0.9953], ["Se", 0.4966, 0.6147, 0.1161], ["W", 0.6638, 0.1167, 0.0559], ["Se", 0.3315, 0.7832, 0.9952], ["Se", 0.3294, 0.7815, 0.1157], ["W", 0.8301, 0.4466, 0.0551], ["Se", 0.4966, 0.1157, 0.9949], ["Se", 0.4972, 0.1169, 0.1159], ["W", 0.9983, 0.7831, 0.057], ["Se", 0.6628, 0.4492, 0.9947], ["Se", 0.665, 0.4483, 0.1145], ["W", 0.9962, 0.2819, 0.056], ["Se", 0.6642, 0.9492, 0.996], ["Se", 0.6614, 0.9499, 0.117], ["Mg", 0.6089, 0.8042, 0.2852], ["Mg", 0.5483, 0.2657, 0.3476], ["Mg", 0.9042, 0.6463, 0.5056], ["O", 0.8419, 0.3849, 0.2604], ["O", 0.9614, 0.6979, 0.2144], ["Mg", 0.3951, 0.6682, 0.492], ["N", 0.6046, 0.8913, 0.5382], ["N", 0.3501, 0.0539, 0.5386], ["O", 0.7101, 0.7504, 0.3802], ["Mg", 0.37, 0.2119, 0.7213], ["Mg", 0.2155, 0.2965, 0.228], ["Mg", 0.7577, 0.7154, 0.666], ["Mg", 0.2263, 0.6232, 0.7524], ["Mg", 0.7385, 0.1297, 0.5474], ["Mg", 0.5271, 0.6364, 0.7894], ["O", 0.7253, 0.6427, 0.4968], ["O", 0.9316, 0.2225, 0.5297], ["Mg", 0.3271, 0.0201, 0.6139], ["Mg", 0.8519, 0.5265, 0.6225], ["O", 0.501, 0.1986, 0.2803], ["O", 0.5169, 0.7468, 0.2201], ["O", 0.6152, 0.8399, 0.7845], ["Mg", 0.1171, 0.8294, 0.8138], ["O", 0.5407, 0.4339, 0.3365], ["N", 0.906, 0.1205, 0.3414], ["Mg", 0.3483, 0.4222, 0.5904], ["N", 0.6678, 0.0232, 0.2686], ["O", 0.8976, 0.9635, 0.8121], ["Mg", 0.0576, 0.3024, 0.7224], ["Mg", 0.0861, 0.0376, 0.3049], ["Mg", 0.8133, 0.7548, 0.4385], ["O", 0.017, 0.3154, 0.4384], ["N", 0.3238, 0.8836, 0.8085], ["O", 0.0576, 0.2831, 0.2559], ["N", 0.4311, 0.6647, 0.325], ["O", 0.9725, 0.7632, 0.7616], ["O", 0.4456, 0.3138, 0.4787], ["O", 0.7145, 0.0941, 0.8297], ["O", 0.972, 0.5248, 0.4925], ["Mg", 0.8922, 0.3339, 0.4853], ["Mg", 0.6705, 0.9764, 0.4653], ["Mg", 0.1175, 0.6745, 0.446], ["Mg", 0.3539, 0.6097, 0.2541], ["Mg", 0.2012, 0.5534, 0.6555], ["O", 0.6704, 0.4402, 0.5906], ["O", 0.3673, 0.5676, 0.6317], ["N", 0.6807, 0.6038, 0.8185], ["Mg", 0.5247, 0.2088, 0.5076], ["Mg", 0.9198, 0.7898, 0.2634], ["N", 0.6821, 0.1843, 0.4864], ["N", 0.7249, 0.2609, 0.3587], ["N", 0.4252, 0.3755, 0.7671], ["Mg", 0.9082, 0.2752, 0.3803], ["O", 0.7901, 0.854, 0.8978], ["N", 0.217, 0.7451, 0.6994], ["O", 0.7868, 0.1389, 0.6175], ["Mg", 0.3277, 0.2241, 0.4178], ["O", 0.8558, 0.8996, 0.7023], ["Mg", 0.7038, 0.6202, 0.3316], ["Mg", 0.7019, 0.2567, 0.844], ["Mg", 0.8699, 0.45, 0.3308], ["Mg", 0.8132, 0.3523, 0.7394], ["Mg", 0.9901, 0.5782, 0.8997], ["O", 0.9305, 0.7084, 0.6593], ["Mg", 0.6901, 0.0562, 0.3426], ["Mg", 0.8681, 0.1251, 0.7876], ["N", 0.2622, 0.7352, 0.5021], ["N", 0.0726, 0.2684, 0.7964], ["O", 0.6275, 0.4611, 0.2253], ["O", 0.7072, 0.7388, 0.5994], ["Mg", 0.2273, 0.635, 0.3322], ["Mg", 0.5701, 0.3103, 0.6444], ["N", 0.5654, 0.9483, 0.4017], ["Mg", 0.3987, 0.8499, 0.6619], ["Mg", 0.6442, 0.0944, 0.6749], ["O", 0.8828, 0.6291, 0.3224], ["O", 0.9065, 0.9804, 0.5784], ["Mg", 0.0356, 0.4401, 0.2608], ["Mg", 0.5312, 0.9505, 0.8087], ["Mg", 0.9884, 0.1521, 0.4746], ["O", 0.0546, 0.2108, 0.6576], ["Mg", 0.3416, 0.052, 0.8478], ["Mg", 0.0395, 0.9097, 0.7044], ["O", 0.8767, 0.4205, 0.8608], ["Mg", 0.2106, 0.3997, 0.4283], ["O", 0.0222, 0.7428, 0.564], ["Mg", 0.1453, 0.7607, 0.2382], ["Mg", 0.099, 0.2909, 0.3285], ["Mg", 0.513, 0.7132, 0.5952], ["Mg", 0.8233, 0.5321, 0.2381], ["O", 0.3072, 0.8384, 0.6025], ["O", 0.7614, 0.3828, 0.6742], ["Mg", 0.8938, 0.3219, 0.6458], ["N", 0.4564, 0.0966, 0.6795], ["O", 0.2301, 0.4714, 0.7162], ["Mg", 0.0577, 0.7913, 0.3535], ["Mg", 0.3049, 0.9422, 0.7343], ["O", 0.3899, 0.3205, 0.6555], ["Mg", 0.5354, 0.3675, 0.8246], ["O", 0.3871, 0.4573, 0.2368], ["Mg", 0.0121, 0.6502, 0.7184], ["Mg", 0.4546, 0.3461, 0.2715], ["Mg", 0.2776, 0.1826, 0.5193], ["Mg", 0.5256, 0.7488, 0.3897], ["Mg", 0.1992, 0.1752, 0.6384], ["Mg", 0.8563, 0.9533, 0.3799], ["Mg", 0.0279, 0.4144, 0.8249], ["Mg", 0.3178, 0.051, 0.2675], ["N", 0.5875, 0.8927, 0.6583], ["N", 0.0316, 0.516, 0.6186], ["O", 0.5151, 0.8401, 0.8742], ["O", 0.1419, 0.9793, 0.6391], ["N", 0.0213, 0.7894, 0.4562], ["Mg", 0.8756, 0.0711, 0.6782], ["Mg", 0.9761, 0.865, 0.6002], ["Mg", 0.417, 0.8994, 0.5414], ["O", 0.9777, 0.7137, 0.8629], ["O", 0.3455, 0.9346, 0.2179], ["Mg", 0.8134, 0.7937, 0.7713], ["N", 0.1895, 0.6243, 0.2587], ["Mg", 0.3736, 0.9206, 0.3956], ["O", 0.514, 0.2084, 0.8563], ["Mg", 0.2694, 0.4045, 0.7845], ["N", 0.612, 0.6361, 0.7157], ["Mg", 0.0092, 0.1805, 0.5832], ["O", 0.4669, 0.5579, 0.5421], ["Mg", 0.3274, 0.7235, 0.8489], ["O", 0.2062, 0.2451, 0.5718], ["Mg", 0.1017, 0.0973, 0.8007], ["O", 0.2508, 0.318, 0.3718], ["Mg", 0.8501, 0.5616, 0.8172], ["O", 0.1578, 0.5752, 0.8813], ["O", 0.2492, 0.1784, 0.2685], ["N", 0.4061, 0.5662, 0.4331], ["Mg", 0.4139, 0.4958, 0.3589], ["Mg", 0.7169, 0.9175, 0.848], ["Mg", 0.6305, 0.4916, 0.7486], ["Mg", 0.101, 0.5932, 0.5473], ["N", 0.9489, 0.9802, 0.241], ["O", 0.7191, 0.7154, 0.27], ["O", 0.704, 0.3882, 0.7841], ["O", 0.198, 0.0472, 0.7437], ["Mg", 0.5124, 0.5077, 0.4759], ["Mg", 0.5753, 0.6086, 0.2209], ["Mg", 0.7211, 0.9368, 0.6039], ["O", 0.1647, 0.1547, 0.4615], ["O", 0.3368, 0.5969, 0.8035], ["N", 0.8413, 0.198, 0.7195], ["O", 0.0068, 0.5144, 0.766], ["Mg", 0.6444, 0.5754, 0.5614], ["Mg", 0.9589, 0.882, 0.8705], ["O", 0.0448, 0.4377, 0.3406], ["O", 0.2012, 0.7544, 0.3794], ["Mg", 0.6329, 0.8234, 0.7149], ["Mg", 0.121, 0.7417, 0.6293], ["Mg", 0.1763, 0.8644, 0.5161], ["Mg", 0.8795, 0.1101, 0.2673], ["O", 0.1501, 0.9996, 0.8496], ["O", 0.135, 0.8919, 0.2877], ["Mg", 0.0542, 0.971, 0.4379], ["Mg", 0.6106, 0.1519, 0.4182], ["Mg", 0.6775, 0.2107, 0.273], ["O", 0.0228, 0.9421, 0.3673], ["Mg", 0.778, 0.8587, 0.5246], ["Mg", 0.5155, 0.9143, 0.2215], ["O", 0.4225, 0.123, 0.3959], ["N", 0.8516, 0.9525, 0.4576], ["Mg", 0.4145, 0.4919, 0.6921], ["H", 0.3436, 0.9673, 0.1857], ["H", 0.8599, 0.9229, 0.2229], ["H", 0.6044, 0.4028, 0.1972], ["H", 0.0188, 0.0168, 0.2138], ["H", 0.1826, 0.5306, 0.9059], ["H", 0.7029, 0.6451, 0.8527], ["H", 0.7391, 0.7997, 0.9248], ["H", 0.5212, 0.8785, 0.9059]]}, "structure_after_r2scan": {"lattice_angstrom": [[11.424, 0.0, 0.0], [-5.712, 9.894, 0.0], [0.0, 0.0, 27.432]], "sites_fractional": [["W", 0.2383, 0.6387, 0.0559], ["Se", 0.9052, 0.3046, 0.9949], ["Se", 0.9071, 0.3066, 0.1177], ["W", 0.4058, 0.9734, 0.0556], ["Se", 0.0721, 0.6395, 0.9952], ["Se", 0.0739, 0.6393, 0.1178], ["W", 0.2389, 0.1417, 0.0547], ["Se", 0.9078, 0.8077, 0.9953], ["Se", 0.906, 0.8062, 0.1179], ["W", 0.4047, 0.4712, 0.0555], ["Se", 0.07, 0.1389, 0.9945], ["Se", 0.0734, 0.1406, 0.1168], ["W", 0.573, 0.8076, 0.0563], ["Se", 0.2386, 0.4722, 0.9947], ["Se", 0.239, 0.4731, 0.1173], ["W", 0.571, 0.3039, 0.0552], ["Se", 0.2381, 0.9724, 0.9947], ["Se", 0.2371, 0.9745, 0.1152], ["W", 0.7419, 0.6417, 0.0557], ["Se", 0.4063, 0.3063, 0.9937], ["Se", 0.4045, 0.305, 0.1162], ["W", 0.905, 0.9724, 0.0562], ["Se", 0.5729, 0.6402, 0.9953], ["Se", 0.5729, 0.639, 0.1159], ["W", 0.7381, 0.1401, 0.0568], ["Se", 0.406, 0.8065, 0.9953], ["Se", 0.4053, 0.8063, 0.1166], ["W", 0.9087, 0.4726, 0.0559], ["Se", 0.5726, 0.1386, 0.9945], ["Se", 0.5708, 0.1391, 0.1175], ["W", 0.0704, 0.8042, 0.0563], ["Se", 0.7403, 0.473, 0.9949], ["Se", 0.7417, 0.4727, 0.1149], ["W", 0.0724, 0.3066, 0.0559], ["Se", 0.7391, 0.9753, 0.9957], ["Se", 0.7387, 0.9729, 0.1179], ["Mg", 0.5939, 0.7957, 0.2855], ["Mg", 0.5294, 0.2648, 0.3457], ["Mg", 0.8952, 0.6524, 0.503], ["O", 0.8233, 0.3842, 0.2565], ["O", 0.9463, 0.6883, 0.2138], ["Mg", 0.3907, 0.6839, 0.4923], ["N", 0.5722, 0.8643, 0.5367], ["N", 0.3347, 0.0543, 0.5393], ["O", 0.6921, 0.7542, 0.378], ["Mg", 0.3511, 0.1992, 0.7226], ["Mg", 0.1945, 0.2857, 0.2295], ["Mg", 0.7488, 0.7056, 0.6692], ["Mg", 0.214, 0.6082, 0.7515], ["Mg", 0.7348, 0.1814, 0.5472], ["Mg", 0.5182, 0.6221, 0.7901], ["O", 0.7112, 0.6347, 0.4944], ["O", 0.9185, 0.2318, 0.5287], ["Mg", 0.3099, 0.0186, 0.6163], ["Mg", 0.8302, 0.5136, 0.627], ["O", 0.4869, 0.1965, 0.278], ["O", 0.5021, 0.7386, 0.2187], ["O", 0.6081, 0.8342, 0.7868], ["Mg", 0.11, 0.8285, 0.8137], ["O", 0.5223, 0.4323, 0.334], ["N", 0.8827, 0.1204, 0.3425], ["Mg", 0.3359, 0.4217, 0.5938], ["N", 0.6488, 0.0151, 0.2688], ["O", 0.8851, 0.9529, 0.8153], ["Mg", 0.0314, 0.3038, 0.7251], ["Mg", 0.0727, 0.0256, 0.3039], ["Mg", 0.7918, 0.7534, 0.4373], ["O", 0.0019, 0.3192, 0.4346], ["N", 0.3183, 0.8814, 0.8085], ["O", 0.0367, 0.2723, 0.256], ["N", 0.4107, 0.66, 0.3234], ["O", 0.9519, 0.74, 0.766], ["O", 0.4292, 0.3111, 0.4764], ["O", 0.7055, 0.0909, 0.8322], ["O", 0.9587, 0.5274, 0.4913], ["Mg", 0.88, 0.3413, 0.4792], ["Mg", 0.6518, 0.9796, 0.4675], ["Mg", 0.1084, 0.6738, 0.4463], ["Mg", 0.3376, 0.5996, 0.252], ["Mg", 0.1813, 0.5432, 0.6558], ["O", 0.6586, 0.4085, 0.5873], ["O", 0.3607, 0.5839, 0.6325], ["N", 0.6668, 0.6017, 0.8276], ["Mg", 0.5091, 0.2108, 0.508], ["Mg", 0.9021, 0.7655, 0.2689], ["N", 0.6675, 0.1896, 0.4832], ["N", 0.706, 0.2628, 0.3558], ["N", 0.415, 0.3681, 0.7658], ["Mg", 0.8877, 0.2796, 0.3772], ["O", 0.7895, 0.8568, 0.9053], ["N", 0.2067, 0.7319, 0.6991], ["O", 0.7356, 0.1537, 0.6145], ["Mg", 0.3079, 0.2203, 0.4167], ["O", 0.8449, 0.8921, 0.7063], ["Mg", 0.6866, 0.6166, 0.3327], ["Mg", 0.6914, 0.2563, 0.8453], ["Mg", 0.8508, 0.4563, 0.3268], ["Mg", 0.795, 0.3495, 0.7388], ["Mg", 0.9908, 0.5753, 0.8989], ["O", 0.9274, 0.7092, 0.662], ["Mg", 0.6717, 0.0523, 0.3432], ["Mg", 0.8492, 0.1116, 0.7871], ["N", 0.2454, 0.7343, 0.5035], ["N", 0.0558, 0.2561, 0.7959], ["O", 0.6067, 0.4521, 0.2157], ["O", 0.7154, 0.7152, 0.599], ["Mg", 0.2065, 0.6289, 0.3308], ["Mg", 0.5476, 0.3023, 0.6445], ["N", 0.5475, 0.948, 0.4024], ["Mg", 0.3856, 0.8087, 0.6568], ["Mg", 0.6196, 0.0897, 0.677], ["O", 0.8709, 0.6379, 0.3293], ["O", 0.8686, 0.9786, 0.5839], ["Mg", 0.0152, 0.4304, 0.2603], ["Mg", 0.526, 0.9469, 0.8098], ["Mg", 0.9676, 0.1551, 0.4712], ["O", 0.0197, 0.2127, 0.6515], ["Mg", 0.3345, 0.0532, 0.8464], ["Mg", 0.0252, 0.8985, 0.7045], ["O", 0.87, 0.4174, 0.8627], ["Mg", 0.1982, 0.4007, 0.4299], ["O", 0.0081, 0.7454, 0.5632], ["Mg", 0.1312, 0.7563, 0.2389], ["Mg", 0.0777, 0.283, 0.33], ["Mg", 0.5234, 0.7009, 0.5927], ["Mg", 0.8016, 0.5102, 0.2182], ["O", 0.2929, 0.8399, 0.605], ["O", 0.7203, 0.4196, 0.6868], ["Mg", 0.8997, 0.3035, 0.6415], ["N", 0.4413, 0.1045, 0.6811], ["O", 0.2147, 0.4568, 0.7144], ["Mg", 0.0415, 0.7921, 0.3625], ["Mg", 0.3007, 0.9322, 0.7319], ["O", 0.3693, 0.3229, 0.6539], ["Mg", 0.5306, 0.3736, 0.8248], ["O", 0.3683, 0.447, 0.2331], ["Mg", 0.9995, 0.6382, 0.7197], ["Mg", 0.4377, 0.34, 0.2691], ["Mg", 0.264, 0.1857, 0.5191], ["Mg", 0.5065, 0.749, 0.3894], ["Mg", 0.1751, 0.1768, 0.639], ["Mg", 0.8414, 0.9559, 0.3798], ["Mg", 0.0114, 0.4024, 0.8246], ["Mg", 0.3049, 0.0431, 0.2694], ["N", 0.588, 0.8966, 0.6606], ["N", 0.0095, 0.5063, 0.6199], ["O", 0.5069, 0.8325, 0.8755], ["O", 0.1186, 0.9821, 0.6388], ["N", 0.0118, 0.791, 0.4523], ["Mg", 0.848, 0.0499, 0.6761], ["Mg", 0.9431, 0.8542, 0.6014], ["Mg", 0.3959, 0.8939, 0.5435], ["O", 0.9742, 0.7129, 0.8664], ["O", 0.3288, 0.9251, 0.2194], ["Mg", 0.7975, 0.7819, 0.7743], ["N", 0.1738, 0.6144, 0.2541], ["Mg", 0.3563, 0.9193, 0.3947], ["O", 0.5038, 0.2115, 0.8588], ["Mg", 0.2556, 0.3919, 0.7833], ["N", 0.6021, 0.6287, 0.7191], ["Mg", 0.9965, 0.1726, 0.577], ["O", 0.465, 0.5414, 0.5463], ["Mg", 0.3222, 0.7179, 0.8462], ["O", 0.1915, 0.2469, 0.5716], ["Mg", 0.0864, 0.0871, 0.8012], ["O", 0.2342, 0.3185, 0.3719], ["Mg", 0.8324, 0.5649, 0.8214], ["O", 0.154, 0.5695, 0.8792], ["O", 0.2334, 0.1688, 0.2675], ["N", 0.3932, 0.5696, 0.4342], ["Mg", 0.3969, 0.4938, 0.3589], ["Mg", 0.7075, 0.9073, 0.8515], ["Mg", 0.6197, 0.4643, 0.738], ["Mg", 0.0823, 0.5897, 0.5473], ["N", 0.9268, 0.9622, 0.2462], ["O", 0.6996, 0.7021, 0.2692], ["O", 0.6966, 0.3877, 0.7886], ["O", 0.1805, 0.0293, 0.7456], ["Mg", 0.4966, 0.5056, 0.4768], ["Mg", 0.5596, 0.6008, 0.2198], ["Mg", 0.6836, 0.9639, 0.5977], ["O", 0.1466, 0.1593, 0.4621], ["O", 0.3278, 0.5869, 0.8019], ["N", 0.8179, 0.1906, 0.7172], ["O", 0.9985, 0.4902, 0.7609], ["Mg", 0.64, 0.5518, 0.5595], ["Mg", 0.9512, 0.877, 0.8722], ["O", 0.0245, 0.4373, 0.3367], ["O", 0.1889, 0.7491, 0.3797], ["Mg", 0.6229, 0.8159, 0.717], ["Mg", 0.1045, 0.7378, 0.6293], ["Mg", 0.1623, 0.8661, 0.5158], ["Mg", 0.8603, 0.0981, 0.2686], ["O", 0.1416, 0.9968, 0.851], ["O", 0.1231, 0.8821, 0.2901], ["Mg", 0.0355, 0.9725, 0.4398], ["Mg", 0.5915, 0.1524, 0.4162], ["Mg", 0.6632, 0.2075, 0.2734], ["O", 0.011, 0.95, 0.3685], ["Mg", 0.7563, 0.8525, 0.5264], ["Mg", 0.4928, 0.9023, 0.2241], ["O", 0.4016, 0.1198, 0.3928], ["N", 0.8348, 0.9514, 0.4591], ["Mg", 0.4027, 0.4886, 0.6945], ["H", 0.3264, 0.962, 0.1879], ["H", 0.8325, 0.8929, 0.234], ["H", 0.5599, 0.3859, 0.1906], ["H", 0.9861, 0.9891, 0.2158], ["H", 0.1836, 0.522, 0.9005], ["H", 0.681, 0.6414, 0.8619], ["H", 0.7287, 0.7774, 0.9235], ["H", 0.505, 0.8731, 0.906]]}, "definitions": "The barrier for holes is the channel's valence edge less the insulator's, and that for electrons is the insulator's conduction edge less the channel's. By our own rule, the glass's valence edge passes over one filled level for every 20 anions, which in oxides usually puts it 0.2 to 0.7 eV under the highest, and with nitrogen can put it further. Its conduction edge passes over up to as many empty levels that are spread over fewer than ten atoms.", "run_times": ["r²SCAN and HSE06 on the channel in our DFT code, 2 runs (3 to 12 atoms): 24 to 45 s each on 16 vCPUs (AMD EPYC, Intel Xeon).", "melt, quench and vibrations of the glass with PET-MAD, 6 runs (140 atoms): 3,152 to 3,461 s each on 4 vCPUs (AMD EPYC).", "r²SCAN relaxation of the glass in our DFT code, 6 runs (140 atoms): 93 to 361 s each on 16 vCPUs (AMD EPYC).", "levels of the glass in our DFT code, once with HSE06 and twice with dielectric-dependent PBE0, 6 runs (140 atoms): 344 to 725 s each on 16 vCPUs (AMD EPYC, Intel Xeon).", "melt and quench of the film with PET-MAD, 16 runs (176 atoms): 1,293 to 3,544 s each on 4 vCPUs (AMD EPYC, Intel Xeon).", "relaxation of the sheet on the film with PET-MAD and D3, 16 runs (212 atoms): 464 to 1,231 s each on 4 vCPUs (AMD EPYC, Intel Xeon).", "r²SCAN+rVV10 relaxation of the stack in our DFT code, 16 runs (212 atoms): 99 to 237 s each on 16 vCPUs (AMD EPYC, Intel Xeon)."]}